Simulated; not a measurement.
{"formula": "Ti5Sn", "space_group": "P-62m", "property": "orbital make-up of the electronic states", "method": {"name": "r²SCAN, with Löwdin's projections of the states", "program": "our DFT code", "known_error": "In our tests on 61 crystals, our DFT code and VASP agreed within 0.05 eV on a centre and 1 point on a share nine times in ten, but another choice of orbitals often changes a share by 10 to 60% of itself, and typically moves a centre by 0.1 eV, or by 0.3 for an early metal's d and 0.7 for a metal's p."}, "notes": ["Our DFT code projects the states on free atoms' orbitals, made orthogonal by Löwdin's method, and our own script averages over energy, so counts and shares are approximate.", "A shell's centre is the mean energy of the middle 80% of its filled states, over all its element's atoms, and its marks are the means around their 10% and 90% points. Its count includes its share of the bonds, so a formally empty shell has one too.", "Energies are from the Fermi level, and states are counted down to −17 eV. A shell may have gaps between its marks, so its centre is a mean and needn't be a level. Weight in a distant band can pull a mark far out, and the centre too.", "Densities of states are of both spins, and are converged to about 5%, except beside narrow peaks and in dips. Those at the Fermi level are averaged over about 0.1 eV, so beside a steep edge they take in its tail.", "The rest of the states lies in shells that aren't named, such as most elements' outer s, or in no orbital, as between the atoms. Most metals' empty p shells aren't projected on, so their neighbours' counts and shares take in part of that weight.", "These states are calculated without spin–orbit coupling, which would split Sn 5p."], "caution": "The crystal's structure or ground state is in some doubt; see the notes after the results.", "values": {"filled_shells": {"Ti 3d": {"electrons_per_atom": 2.9, "centre_eV": -1.34, "lower_mark_eV": -3.2, "upper_mark_eV": -0.4}, "Sn 5s": {"electrons_per_atom": 1.4, "centre_eV": -8.49, "lower_mark_eV": -9.1, "upper_mark_eV": -5.5}, "Sn 5p": {"electrons_per_atom": 3.3, "centre_eV": -3.39, "lower_mark_eV": -4.8, "upper_mark_eV": -1.4}}, "states_at_the_fermi_level_per_eV_per_atom": 1.0, "mean_states_per_eV_per_atom_in_ranges_from_the_fermi_level": {"−1.5 to 0 eV": 1.26, "−0.3 to 0 eV": 0.89, "0 to 0.3 eV": 1.26, "0 to 1.5 eV": 1.5}, "shares_at_the_fermi_level_percent": {"Ti 3d": 88, "Sn 5p": 3, "the rest": 8}, "states_at_the_fermi_level_per_eV_per_atom_of_its_element": {"Ti 3d": 1.06, "Sn 5s": 0.015, "Sn 5p": 0.21}}, "structure": {"cell": {"a": 5.09, "c": 4.776}, "sites": [["Ti", "2c", "1/3", "2/3", 0], ["Ti", "3g", 0.3245, 0, 0.5], ["Sn", "1a", 0, 0, 0]], "relaxed_in": "r²SCAN", "starting_structure": "a calculated one from the Open Quantum Materials Database"}, "ground_state": {"method": "r²SCAN", "program": "our DFT code", "energy_above_hull_meV_per_atom": 75, "magnetic_order": "ferrimagnetic", "kind_of_order_is_decided_in_this_method": false}, "notes_on_the_results": {"notes": ["Within 1.5 eV of the Fermi level the density of states, per eV and atom and averaged over about 0.1 eV, is highest (1.88) at −1.00 eV. It stays above half of that from −1.58 to −0.58 eV, which reaches beyond those 1.5 eV. Within 1.5 eV of the Fermi level it is lowest (0.42) at −0.40 eV.", "The remaining notes are on the crystal's structure and ground state.", "Another structure of this formula, one from Alexandria in space group Cmmm, lies 55 meV per atom below the crystal.", "The magnetic order is undecided, since the lowest states are too close to rank with confidence. DFT often gives a metal weak moments that the real one lacks, so this one's may not be real."]}, "run_times": {"this_property": ["Our DFT code, r²SCAN single point with density of states (6 atoms, 8×8×8 k-mesh, 3,150-point k-mesh for the density of states, spin-polarised): 60 s on 16 vCPUs (Intel Xeon)."]}}